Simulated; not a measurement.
{"formula": "TaNb12Al3", "space_group": "Pmmm", "property": "relaxed structure and formation energy", "method": {"name": "r²SCAN", "program": "dft", "known_error": "On alloys and other crystals with few anions or none in our tests, it missed measured formation enthalpies by 0.05 eV per atom and volumes by 1.5% on average. Its competing phases and elements may have used any of our builds. Put on one zero, their energies agreed within 0.13 meV per atom in nine of ten, but about one magnetic run in fifty ended in another state."}, "notes": ["A learned potential took the relaxation's first steps, and DFT finished it. No distortion of lower symmetry was looked for, except any that an order of spins or orbitals brings, so the crystal may be unstable against one.", "The values with spin–orbit coupling rest on a further run, with no atom moved. All the others leave it out.", "The hull is built from a list of measured and predicted phases of these elements, in the same method. Most of those were relaxed by a learned potential and then loosely by DFT, which in a few left the potential's cell as it was.", "In our tests the cohesive energies of 22 transition metals missed by 0.4 eV per atom on average, and a compound carries its elements' errors in proportion.", "The states at the Fermi level are averaged over about 0.1 eV.", "A label such as Nb1 counts that element's sites, in the structure's order.", "The formation energy is relative to bcc Ta, bcc Nb and fcc Al.", "Our list of phases has no other structure of this formula, so none was compared."], "structure": {"cell": {"a": 5.185, "b": 5.245, "c": 10.383}, "sites": [["Ta", "1a", 0, 0, 0], ["Nb", "2k", 0.2485, 0.5, 0], ["Nb", "2l", 0.2408, 0.5, 0.5], ["Nb", "2s", 0.5, 0, 0.1268], ["Nb", "2s", 0.5, 0, 0.3766], ["Nb", "4u", 0, 0.2465, 0.2524], ["Al", "1c", 0, 0, 0.5], ["Al", "2t", 0.5, 0.5, 0.2513]], "relaxed_in": "r²SCAN", "before_relaxation": {"source": "a calculated one from the Alexandria database", "space_group": "Pmmm", "cell": {"a": 5.214, "b": 5.263, "c": 10.422}, "sites": [["Ta", "1a", 0, 0, 0], ["Nb", "2k", 0.2492, 0.5, 0], ["Nb", "2l", 0.2441, 0.5, 0.5], ["Nb", "2s", 0.5, 0, 0.1269], ["Nb", "2s", 0.5, 0, 0.3761], ["Nb", "4u", 0, 0.248, 0.2524], ["Al", "1c", 0, 0, 0.5], ["Al", "2t", 0.5, 0.5, 0.2511]]}}, "values": {"formation_energy_eV_per_atom": -0.191, "energy_above_hull_meV_per_atom": 7, "cohesive_energy_eV_per_atom": 6.19, "band_gap_eV": 0.0, "states_at_fermi_level_per_eV_per_atom": 1.08, "unenhanced_sommerfeld_coefficient_mJ_per_K2_per_mol_of_atoms": 2.53, "density_g_per_cm3": 8.1, "volume_Å3_per_atom": 17.65, "magnetic_order": "none", "formation_energy_with_spin_orbit_eV_per_atom": -0.192, "band_gap_with_spin_orbit_eV": 0.0, "states_at_fermi_level_with_spin_orbit_per_eV_per_atom": 1.07, "dimensions_of_bonding": 3, "is_polar": false, "nearest_neighbours_Å": {"Nb–Nb": 2.5, "Nb–Al": 2.88, "Ta–Nb": 2.91}, "neighbours": {"Ta": "12 Nb (4 at 2.91 and 8 at 2.92 Å) [icosahedron]", "Nb1 and Nb3": "10 Nb (2 at 2.58 to 2.63 and 8 at 3.18 to 3.21 Å), 2 Al at 2.92 Å and 2 Ta at 2.91 to 2.92 Å", "Nb2 and Nb4": "10 Nb (2 at 2.50 to 2.69 and 8 at 3.15 to 3.21 Å) and 4 Al at 2.89 to 2.93 Å", "Nb5": "10 Nb (2 at 2.59 to 2.66 and 8 at 3.15 to 3.21 Å), 3 Al (1 at 2.88 and 2 at 2.91 Å) and 1 Ta at 2.92 Å", "Al1": "12 Nb (4 at 2.88, 4 at 2.89 and 4 at 2.90 Å) [icosahedron]", "Al2": "12 Nb (6 at 2.91, 4 at 2.92 and 2 at 2.93 Å) [icosahedron]"}, "lowest_mixture_of_other_formulas": [{"formula": "TaNb6Al", "space_group": "Pm-3", "share_of_atoms": 0.5, "formation_energy_eV_per_atom": -0.133, "structure_is_from": "Alexandria"}, {"formula": "Nb2Al", "space_group": "P4_2/mnm", "share_of_atoms": 0.375, "formation_energy_eV_per_atom": -0.349, "structure_is_from": "the Materials Project"}, {"formula": "Nb", "share_of_atoms": 0.125}], "energy_above_that_mixture_meV_per_atom": 7}, "notes_on_the_results": {"notes": ["The relaxed crystal is itself among the listed phases, one from Alexandria.", "No lower state came from starting with parallel or opposed spins."]}, "run_times": {"relaxation_and_ground_state": ["The learned potential PET-MAD, first guess at the structure, which DFT may not use (16 atoms): 17 s on 4 vCPUs (AMD EPYC).", "r²SCAN single point, 15 runs (16 atoms): from 13 s (36 k-points, spin-polarised) to 53 s (144 k-points, spin-polarised, light settings) on 4 vCPUs, summing to 8.1 min.", "r²SCAN single point, 8 runs (16 atoms, 144 k-points, spin-polarised, light settings): 5 to 40 s each on 16 vCPUs, summing to 2.1 min.", "r²SCAN single point (16 atoms, 144 k-points, spin-polarised, light settings): 4 s on one H100 GPU.", "r²SCAN relaxation (16 atoms, 144 k-points, 7 steps): 31 s on 4 vCPUs (Intel Xeon 6975P-C).", "r²SCAN single point with band energies (16 atoms, 180 k-points, bands at 170 k-points): 29 s on 16 vCPUs (Intel Xeon).", "r²SCAN single point with density of states (16 atoms, 64 k-points, 512-point k-mesh for the density of states): 29 s on 4 vCPUs (AMD EPYC).", "r²SCAN+SOC single point with density of states (16 atoms, 64 k-points, 512-point k-mesh for the density of states): 43 s on 16 vCPUs (Intel Xeon 6975P-C).", "Together these used 91 vCPU-minutes and 4 s of an H100."]}}